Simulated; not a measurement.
{"formula": "Cu2Au7Al2", "space_group": "C2/m", "property": "optical response and colour of a metal", "method": {"name": "r²SCAN", "program": "dft", "known_error": "In our tests on 21 metals, its reflectance near 633 nm missed the measured one by 4 percentage points in the median, but by 19 to 28 in copper, TiN and AuAl₂, and in an earlier test by 38 in VN."}, "notes": ["The spectrum is that of independent particles, without local fields or spin–orbit coupling. The free electrons' damping isn't calculated, but taken as 0.1 eV. The transitions between bands are smeared by 0.1 eV, and their lifetimes, which would smooth peaks and dips, are left out.", "A reflectance is a flat surface's at normal incidence, and the colour is that of its mirror reflection in daylight. They and ε are means over polarisations. The film is free-standing and has that mean ε, and the sunlight is AM1.5G. The sphere is far smaller than the wavelength, and a value for a range is a mean over photon energy.", "r²SCAN puts the filled d bands of Au too high, so any transitions from them begin too low, in a true metal by some tenths of an eV.", "The lowest plasmon is taken as the first energy at which ε₁ rises through zero with an ε₂ under 2, or under 5 if that zero is sharp."], "values": {"unscreened_plasma_energy_of_free_electrons_eV": 6.23, "least_unscreened_plasma_energy_over_polarisations_eV": 5.53, "polarisation_of_plasmon_and_onset": "in the direction in which the crystal conducts best", "lowest_plasmon_eV": null, "interband_onset_eV": null, "reflectance_percent": {"450 nm": 52, "550 nm": 63, "633 nm": 76, "650 nm": 77}, "permittivity_at_633_nm": {"ε1": -14, "ε2": 9.7}, "interband_ε2": {"0.5 eV": 99, "0.75 eV": 58, "1 eV": 37, "1.25 eV": 24, "1.5 eV": 17, "2 eV": 8.7, "3 eV": 8.3, "5 eV": 5.0}, "plasmonic_quality_−ε1/ε2_at_633_nm": 1.4, "colour_CIELAB": {"L*": 84, "a*": 6, "b*": 11, "C*": 13}, "sunlight_absorbed_by_an_opaque_piece_percent": 26, "daylight_through_a_10_nm_film_percent": 39, "width_of_hyperbolic_range_eV": 0.0, "absorption_of_a_small_sphere_in_water_um2_per_um3": {"400 to 700 nm": 25, "700 to 1350 nm": 2.8}, "mean_interband_ε2_from_800_to_2500_nm": 42}, "structure": {"cell": {"a": 5.512, "b": 8.051, "c": 8.755, "beta": 107.34}, "sites": [["Cu", "4g", 0, 0.245, 0], ["Au", "2c", 0, 0, 0.5], ["Au", "4i", 0.3198, 0, 0.1246], ["Au", "8j", 0.1642, 0.2508, 0.3224], ["Al", "4i", 0.1529, 0, 0.8181]], "relaxed_in": "r²SCAN", "starting_structure": "a calculated one from the Alexandria database"}, "ground_state": {"method": "r²SCAN", "program": "dft", "energy_above_hull_meV_per_atom": 39, "magnetic_order": "none"}, "notes_on_the_results": {"notes": ["The free electrons' plasma energy is 6.23 eV (6.7 along a, 6.4 along b and 5.5 perpendicular to the ab plane). The plasmon is given for light polarised in the direction in which the crystal conducts best. That polarisation's ε₁ first rises through zero at 8.18 eV, but with an ε₂ of 3.0 that is too damped to count as a plasmon. With such a loss a zero counts only if its width is under a fifth of its energy, and this one's width is more than that energy. That polarisation has no plasmon up to 21 eV.", "For light polarised in the direction in which the crystal conducts best, the ε₂ of the transitions between bands is already over 1 at 0.3 eV, the lowest energy that is looked at, so no onset is given.", "At 633 nm, depending on the polarisation, the reflectance runs from 73 to 80%, a contrast of 7 points.", "The absorption of a small sphere of it in water has no strong, clear peak between 0.5 and 5 eV, but rises to 90 μm² per μm³ by 5 eV. The sphere's plasmon needs ε₁ near −3.5 and a small ε₂.", "From 6.04 eV to 6.87 eV, ε₁ is negative for one polarisation and positive for another, and that is the widest of several such stretches. But to count as hyperbolic it has to be larger in size than ε₂ in both, and no such range is 0.05 eV wide. Within that stretch it comes nearest at 6.40 eV, where ε is −0.35 + 4.3i at 3° from a and 0.39 + 4.0i along b."]}, "run_times": {"this_property": ["r²SCAN single point with independent-particle optics (11 atoms, 324 k-points, 147 bands, k·p interpolation between the k-points): 2.0 min on 16 vCPUs (Intel Xeon)."]}}